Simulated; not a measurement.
{"step": "SiH2I2* → SiH2I* + I*", "covered_by": "N(CH3)2*, 6 in the cell, or 3.9 a nm²", "face": "NbSi₂(10-12)", "about": "Part of a network of reactions for the thermal atomic layer deposition of NbSi2 on itself. The slab was cut from the crystal at rev-vdW-DF2's lattice (a = 4.810, c = 6.607 Å), and is 7.6 Å thick, with its lowest 52% of atoms held and Si outermost. In rev-vdW-DF2 it had the lowest surface energy, by only 1 to 3%, of 24 endings of 6 low-index faces that aren't polar, each in its smallest cell, at chemical potentials midway between those of the film's equilibria with its two neighbouring solids. In rev-vdW-DF2's tests of this slab with Cl, CO and an adatom, a finer k-mesh than the energies' moved an energy of adsorption by up to 0.006 eV (0.5%), a wider cell (where the site was the same) by 0.01 eV (1.0%), and more held layers by 0.03 eV (2.5%), where the percentages are of those energies' mean size.", "method": "Plane-wave PAW DFT in our DFT code. rev-vdW-DF2 made the structures and vibrations, from starts that learned potentials proposed, and r²SCAN+rVV10, optB88-vdW and RPBE are single points on those structures. optB88-vdW is close kin to rev-vdW-DF2, so their agreement shows little. RPBE has no dispersion, so it binds large fragments too weakly, to the slab and to each other. A star marks what is adsorbed. Energies are electronic, with no zero-point energy unless they say so. PET-MAD ran with D3 dispersion. The slab is Nb27Si60, with its lowest 45 atoms held, in a cell of 1.53 nm² by 25 Å, with a dipole correction. Its k-mesh is 2×2 shifted for structures and 3×3 shifted for energies, which are extrapolated from a Gaussian smearing of 0.2 eV. Each energy had a search for lower electronic states. rev-vdW-DF2's also tested for a magnet, and the other methods have spin only where it found one. In a bond or a structure the slab's atoms are marked (s) and the layer's (l), and z is from the slab's highest atom under the layer alone. Atoms count as bonded within 1.22 times the sum of their covalent radii plus 0.1 Å, and hollows of different stacking aren't told apart. Wavenumbers are with the slab held still, so by the reduced mass the stretch of a bond to one of its atoms is too low, by up to about half where that atom is much the lighter. The layer is held still too, so the stretch of a heavy atom's bond to one of its light atoms can be several times too low. The layer's copies are spectators, and whatever the equation names is added to them. Every structure has that same count, which stay whole on the slab but are arranged anew, and its energy is taken against the layer alone, as its own search arranged it, which needn't be the lowest way. What is added can squeeze the spectators into the rest of a small cell, which can cost more than on a wide face at this coverage. Only a metal atom that is added, bare or in a complex, may bond to spectators, and not if one of its ligands is their like. Any other bond to one counts as another species, and so as another step. Whether such a layer would form, or last at a process's temperature, isn't tested here. Each reactant and product is at its lowest found, in a cell of its own with the whole layer. But SiH2I2* was sought by landing the free molecule, so a lower form may lie behind a barrier. A path may pass through such a form, and the values still count from the given one.", "the_layer_alone_in_rev-vdW-DF2": {"copies_by_their_bonds": {"N to 1 Nb and 1 Si": 3, "N to 1 Si": 3}}, "search": "The learned potential PET-MAD began 18 scans and 40 guesses with the bonds half made, tried tops in 64 further arrangements of the spectators, and refined the lowest. DFT tried 3 of its lowest paths, and a lower one may exist. Moves between sites, of the spectators too, are taken to be faster than the step.", "known_errors": ["Against 15 barriers of small molecules on Ru, Rh, Ir and NiAl, derived from measurements (three are those of functionals that match molecular beams, one of them RPBE), the mean absolute error was 0.41 eV (46% of the mean size) in rev-vdW-DF2, 0.50 (55%) in r²SCAN+rVV10, 0.35 (39%) in optB88-vdW and 0.16 (18%) in RPBE. On average rev-vdW-DF2 put the 7 from the gas 0.56 eV (77%) too low, the 5 splittings on the surface 0.29 eV (31%) too low and the 3 recombinations 0.28 eV (22%) too high. In rev-vdW-DF2, 29 differences between them of over 0.2 eV (0.87 on average) were 58% off, and 86% had the right sign. So rev-vdW-DF2 missed our pass mark (0.2 eV and 25%, with differences under 50% off and 85% right in sign). RPBE met it. Trends between faces are barely tested. No measured case had a halogen, a precursor or a large ligand, or was on Mo or a silicide.", "That check is of clean faces. Among spectators only two values were checked, water's binding among O on Ru and CO's barrier to burning among O on Rh (with 0.44 of a layer, against the measured 0.5), and the mean absolute error was 0.18 eV (20% of the mean size) in rev-vdW-DF2, 0.33 (37%) in r²SCAN+rVV10, 0.18 (21%) in optB88-vdW and 0.27 (30%) in RPBE. These are too few for a pass.", "A lower arrangement may exist. A fragment that is no step's reactant has seldom had such a start.", "Of 161 random states and tops on covered faces, a search twice as long from another seed found one lower by over 0.1 eV for 29 (18%), by 1.12 eV at most, and only a higher one for 25. It found one for 1 of the 2 that had none.", "In 14 random cases with no spin in the narrower cells, VASP's r²SCAN+rVV10 gave the saddles' heights over their two ends within 0.008 eV of this program's on average (1.0% of their mean size), and 0.04 eV at worst."], "outcome": "On the lowest proposed path DFT couldn't converge this step's saddle, so the barrier is only an estimate, which may be too high or too low. The top is no stationary point: DFT relaxed it with its reacting coordinates held where PET-MAD's path was highest, and with springs on any other bond within the adsorbate that was about to part. ", "top_above_the_reactants_eV": {"clean": {"rev-vdW-DF2": 0.02, "r²SCAN+rVV10": 0.0, "optB88-vdW": 0.02, "RPBE": 0.06}}, "top_above_the_free_molecule_eV": {"clean": {"rev-vdW-DF2": -1.55, "r²SCAN+rVV10": -1.6, "optB88-vdW": -1.48, "RPBE": -0.3}}, "top_above_the_products_eV": {"clean": {"rev-vdW-DF2": 0.84, "r²SCAN+rVV10": 0.86, "optB88-vdW": 0.71, "RPBE": 0.87}}, "reaction_energy_eV": {"covered": {"rev-vdW-DF2": -1.08, "r²SCAN+rVV10": -1.13, "optB88-vdW": -0.77, "RPBE": 0.24, "range": "1.37 eV, 170% of their mean size (0.36 eV without RPBE)", "signs": "differ, but only by RPBE's"}, "clean": {"rev-vdW-DF2": -0.83, "r²SCAN+rVV10": -0.85, "optB88-vdW": -0.69, "RPBE": -0.81}}, "in_rev-vdW-DF2": {"apart": {"SiH2I2*": "it lies clear of the slab", "I*": "I to 1 Nb and 1 Si", "SiH2I*": "Si to 2 Nb and 2 Si; H to 1 Nb (×2)"}, "at_the_top": {"bonds_to_the_slab_Å": {"I1–Si(s)": [2.7], "I1–Nb(s)": [2.99], "Si2–Nb(s)": [2.67], "Si2–Si(s)": [2.85]}, "own_bonds_Å": {"Si2–H3": 1.49, "Si2–H4": 1.51, "Si2–I5": 2.65}, "bader_charge_e": -0.84, "bader_charges_e": {"I1": -0.38, "Si2": 1.34, "H3": -0.64, "H4": -0.66, "I5": -0.51}, "work_function_eV": {"the_layer_alone": 3.46, "with_it": 4.08}, "wavenumbers_cm-1": "20 45 53 63 79 94 102 198 258 295 686 740 866 2024 2107", "to_the_nearest_spectators_Å": ["H4–H(l) 2.26", "I1–H(l) 2.81", "I1–H(l) 2.91"], "structure_Å": "I1 0.00 0.00 1.41; Si2 1.94 -2.93 1.60; H3 1.56 -1.88 2.59; H4 1.00 -4.05 1.98; I5 3.80 -3.85 3.25; Nb(s) 0.84 0.59 -1.39; Si(s) -1.57 -0.50 -0.73; Nb(s) 2.26 -2.36 -0.99; Si(s) -0.05 -3.51 -0.35; H(l) -0.90 -5.27 2.17; H(l) -0.64 2.73 1.16; H(l) -2.16 1.38 2.79"}}, "notes": ["SiH2I2* is bound differently on the clean face (I to 2 Nb and 1 Si; Si to 1 Si; I to 1 Nb), so the two faces' values are of unlike states.", "In RPBE the reactant lies above the free molecule at this structure, so barriers and rates from that state mean little there."], "doubts": ["The barrier to getting through the layer from the gas has no estimate here, and may be what limits this step.", "Some of these results are doubtful; see the notes after them."], "notes_on_the_results": {"doubts": ["In rev-vdW-DF2 1 of 5 starts of SiH2I2* didn't stay as they were. The lowest of those became SiH2I* + I*, 0.64 eV above the given state, which may be short-lived.", "On PET-MAD 9 of 56 starts of SiH2I2* broke up, so it may split where it reaches the slab, as most of those starts put it in a ready hole in the layer. Its state is only the lowest that stayed whole.", "In rev-vdW-DF2 3 of 5 starts of SiH2I2* on the clean face didn't stay as they were. The lowest of those became SiHI* + H* + I*, 0.62 eV below the given state, which may be short-lived.", "On PET-MAD 29 of 112 starts of SiH2I2* on the clean face broke up, so it may split as it lands. Its state is only the lowest that stayed whole.", "SiH2I* on the clean face is 0.26 eV higher in rev-vdW-DF2 in the lowest pose found with no bond past the usual limit."]}, "run_times": ["a search for a fragment's layers with the learned potential PET-MAD (195 atoms): 8,173 s on 16 vCPUs (AMD EPYC).", "anneals by molecular dynamics, and relaxations with a learned potential, and not DFT (141 atoms): 118 s on one shared H100.", "relaxations with a learned potential, and not DFT (141 atoms): 2 s on one shared H100.", "rev-vdW-DF2 relaxation of a slab in our DFT code, 5 runs (141 atoms): 140 to 534 s each on 16 vCPUs (AMD EPYC, Intel Xeon).", "rev-vdW-DF2 single point on a slab in our DFT code, with a search for lower electronic states, 3 runs (141 to 146 atoms): 25 to 575 s each on 16 vCPUs (AMD EPYC, Intel Xeon).", "a search for a fragment's poses with the learned potential PET-MAD (92 atoms): 843 s on 16 vCPUs (AMD EPYC).", "a search for a step's saddles with the learned potential PET-MAD, 2 runs (92 to 146 atoms): 706 to 2,991 s each on 16 vCPUs (AMD EPYC, Intel Xeon).", "a search for a fragment's poses among spectators with the learned potential PET-MAD (146 atoms): 1,818 s on 16 vCPUs (Intel Xeon).", "rev-vdW-DF2 search for a saddle and its ends in our DFT code, with the learned potential PET-MAD choosing the steps (146 atoms): 6,417 s on 16 vCPUs (Intel Xeon).", "r²SCAN+rVV10 single point on a slab in our DFT code, with a search for lower electronic states, 2 runs (141 to 146 atoms): 207 to 365 s each on 16 vCPUs (AMD EPYC, Intel Xeon).", "optB88-vdW single point on a slab in our DFT code, with a search for lower electronic states, 2 runs (141 to 146 atoms): 76 to 139 s each on 16 vCPUs (AMD EPYC, Intel Xeon).", "RPBE single point on a slab in our DFT code, with a search for lower electronic states, 2 runs (141 to 146 atoms): 69 to 77 s each on 16 vCPUs (AMD EPYC, Intel Xeon).", "rev-vdW-DF2 force constants of an adsorbate by finite differences in our DFT code (146 atoms): 687 s on 16 vCPUs (Intel Xeon)."]}